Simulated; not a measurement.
{"series": "Ions by the loss of X from MgIX, in the gas", "what_changes": "the ligand X", "about": "These values are gathered from the members' own records, and the series may have further members that aren't given here. A pair of members is compared in the methods that have both. The methods disagree on it if two put it in opposite orders, each by more than any stated margin, and it's otherwise too close to tell if one is within that margin. Signs are counted likewise. A percentage is null where the mean size is within the margin. Agreement between methods doesn't show that they're right.", "quantities": [{"quantity": "the threshold at 0 K of dissociative attachment, with the electron on what is lost, in eV", "methods_and_checks": ["A threshold is the least energy that an electron has to bring for the parts at rest, with no barrier or resonance calculated, and a negative one means that the step gives out energy. Single points in PySCF, in a triple-zeta basis with diffuse functions (quadruple zeta for CCSD(T)), on ωB97X-D3(BJ) structures, with a shared spin–orbit shift and, unless the value is vertical, zero-point energy. A member may never have been made. Each ion has the lowest form that any start reached. Other isomers weren't searched for, and may lie lower. Thresholds of attachment aren't checked against measurements."], "members": [{"member": "e⁻ + MgClI → MgI + Cl⁻ (X = Cl)", "ωB97M-V": 1.18, "PBE0-D3(BJ)": 1.05, "r²SCAN-D4": 1.08, "B2GP-PLYP-D3(BJ)": 1.1, "CCSD(T)": 1.19}, {"member": "e⁻ + MgI2 → MgI + I⁻ (X = I)", "ωB97M-V": 0.44, "PBE0-D3(BJ)": 0.34, "r²SCAN-D4": 0.34, "B2GP-PLYP-D3(BJ)": 0.41, "CCSD(T)": 0.42}, {"member": "e⁻ + MgI(NH2) → MgI + NH2⁻ (X = NH2, amido)", "ωB97M-V": 2.91, "PBE0-D3(BJ)": 2.77, "r²SCAN-D4": 2.75, "B2GP-PLYP-D3(BJ)": 2.8, "CCSD(T)": 2.84}, {"member": "e⁻ + MgI(OH) → MgI + OH⁻ (X = OH, hydroxo)", "ωB97M-V": 2.92, "PBE0-D3(BJ)": 2.76, "r²SCAN-D4": 2.81, "B2GP-PLYP-D3(BJ)": 2.8, "CCSD(T)": 2.91}], "agreement": {"margin": 0.05, "all methods": {"on_each_member's_sign": {"agree": 4, "disagree": 0}, "on_each_pair's_order": {"agree": 5, "disagree": 0, "too_close_to_tell": 1}}, "PBE0-D3(BJ) against ωB97M-V": {"on_each_member's_sign": {"agree": 4, "disagree": 0}, "on_each_pair's_order": {"agree": 5, "disagree": 0, "too_close_to_tell": 1}, "mean_difference": -0.133, "mean_absolute_difference_as_percent_of_the_mean_size": 7.1, "mean_absolute_difference_in_changes_between_members_as_percent_of_their_mean_size": 2.1}, "r²SCAN-D4 against ωB97M-V": {"on_each_member's_sign": {"agree": 4, "disagree": 0}, "on_each_pair's_order": {"agree": 5, "disagree": 0, "too_close_to_tell": 1}, "mean_difference": -0.117, "mean_absolute_difference_as_percent_of_the_mean_size": 6.3, "mean_absolute_difference_in_changes_between_members_as_percent_of_their_mean_size": 2.1}, "B2GP-PLYP-D3(BJ) against ωB97M-V": {"on_each_member's_sign": {"agree": 4, "disagree": 0}, "on_each_pair's_order": {"agree": 5, "disagree": 0, "too_close_to_tell": 1}, "mean_difference": -0.085, "mean_absolute_difference_as_percent_of_the_mean_size": 4.6, "mean_absolute_difference_in_changes_between_members_as_percent_of_their_mean_size": 3.3}, "CCSD(T) against ωB97M-V": {"on_each_member's_sign": {"agree": 4, "disagree": 0}, "on_each_pair's_order": {"agree": 5, "disagree": 0, "too_close_to_tell": 1}, "mean_difference": -0.0225, "mean_absolute_difference_as_percent_of_the_mean_size": 1.5, "mean_absolute_difference_in_changes_between_members_as_percent_of_their_mean_size": 2.7}}}, {"quantity": "the threshold at 0 K of dissociative ionisation, in eV", "methods_and_checks": ["A threshold is the least energy that an electron has to bring for the parts at rest, with no barrier or resonance calculated, and a negative one means that the step gives out energy. Single points in PySCF, in a triple-zeta basis with diffuse functions (quadruple zeta for CCSD(T)), on ωB97X-D3(BJ) structures, with a shared spin–orbit shift and, unless the value is vertical, zero-point energy. A member may never have been made. Each ion has the lowest form that any start reached. Other isomers weren't searched for, and may lie lower. The check that follows covers only the members that are marked as within it. On 16 measured thresholds of dissociative ionisation (of halomethanes, three hydrides and three carbonyls), ωB97M-V is off by a mean of 0.25 eV (2.1%), which passes the limit of 3% that was set beforehand, as do its trends."], "members": [{"member": "e⁻ + MgClI → MgI⁺ + Cl + 2 e⁻ (X = Cl)", "ωB97M-V": 12.13, "PBE0-D3(BJ)": 12.09, "r²SCAN-D4": 12.18, "B2GP-PLYP-D3(BJ)": 12.05, "CCSD(T)": 12.13}, {"member": "e⁻ + MgI2 → MgI⁺ + I + 2 e⁻ (X = I)", "ωB97M-V": 10.72, "PBE0-D3(BJ)": 10.83, "r²SCAN-D4": 10.86, "B2GP-PLYP-D3(BJ)": 10.77, "CCSD(T)": 10.77}, {"member": "e⁻ + MgI(NH2) → MgI⁺ + NH2 + 2 e⁻ (X = NH2, amido)", "ωB97M-V": 10.94, "PBE0-D3(BJ)": 10.83, "r²SCAN-D4": 10.81, "B2GP-PLYP-D3(BJ)": 10.88, "CCSD(T)": 10.98}, {"member": "e⁻ + MgI(OH) → MgI⁺ + OH + 2 e⁻ (X = OH, hydroxo)", "ωB97M-V": 11.99, "PBE0-D3(BJ)": 11.86, "r²SCAN-D4": 11.94, "B2GP-PLYP-D3(BJ)": 11.98, "CCSD(T)": 12.11}], "agreement": {"margin": 0.05, "all methods": {"on_each_member's_sign": {"agree": 4, "disagree": 0}, "on_each_pair's_order": {"agree": 4, "disagree": 0, "too_close_to_tell": 2}}, "PBE0-D3(BJ) against ωB97M-V": {"on_each_member's_sign": {"agree": 4, "disagree": 0}, "on_each_pair's_order": {"agree": 5, "disagree": 0, "too_close_to_tell": 1}, "mean_difference": -0.0425, "mean_absolute_difference_as_percent_of_the_mean_size": 0.9, "mean_absolute_difference_in_changes_between_members_as_percent_of_their_mean_size": 15.0}, "r²SCAN-D4 against ωB97M-V": {"on_each_member's_sign": {"agree": 4, "disagree": 0}, "on_each_pair's_order": {"agree": 5, "disagree": 0, "too_close_to_tell": 1}, "mean_difference": 0.0025, "mean_absolute_difference_as_percent_of_the_mean_size": 0.8, "mean_absolute_difference_in_changes_between_members_as_percent_of_their_mean_size": 17.2}, "B2GP-PLYP-D3(BJ) against ωB97M-V": {"on_each_member's_sign": {"agree": 4, "disagree": 0}, "on_each_pair's_order": {"agree": 6, "disagree": 0}, "mean_difference": -0.025, "mean_absolute_difference_as_percent_of_the_mean_size": 0.4, "mean_absolute_difference_in_changes_between_members_as_percent_of_their_mean_size": 8.3}, "CCSD(T) against ωB97M-V": {"on_each_member's_sign": {"agree": 4, "disagree": 0}, "on_each_pair's_order": {"agree": 5, "disagree": 0, "too_close_to_tell": 1}, "mean_difference": 0.0525, "mean_absolute_difference_as_percent_of_the_mean_size": 0.5, "mean_absolute_difference_in_changes_between_members_as_percent_of_their_mean_size": 7.0}}}, {"quantity": "the threshold at 0 K of dissociative attachment, with the electron on what remains, in eV", "methods_and_checks": ["A threshold is the least energy that an electron has to bring for the parts at rest, with no barrier or resonance calculated, and a negative one means that the step gives out energy. Single points in PySCF, in a triple-zeta basis with diffuse functions (quadruple zeta for CCSD(T)), on ωB97X-D3(BJ) structures, with a shared spin–orbit shift and, unless the value is vertical, zero-point energy. A member may never have been made. Each ion has the lowest form that any start reached. Other isomers weren't searched for, and may lie lower. Thresholds of attachment aren't checked against measurements."], "members": [{"member": "e⁻ + MgClI → MgI⁻ + Cl (X = Cl)", "ωB97M-V": 2.95, "PBE0-D3(BJ)": 2.89, "r²SCAN-D4": 3.1, "B2GP-PLYP-D3(BJ)": 2.96, "CCSD(T)": 2.93}, {"member": "e⁻ + MgI2 → MgI⁻ + I (X = I)", "ωB97M-V": 1.55, "PBE0-D3(BJ)": 1.63, "r²SCAN-D4": 1.78, "B2GP-PLYP-D3(BJ)": 1.67, "CCSD(T)": 1.58}, {"member": "e⁻ + MgI(NH2) → MgI⁻ + NH2 (X = NH2, amido)", "ωB97M-V": 1.76, "PBE0-D3(BJ)": 1.62, "r²SCAN-D4": 1.73, "B2GP-PLYP-D3(BJ)": 1.79, "CCSD(T)": 1.79}, {"member": "e⁻ + MgI(OH) → MgI⁻ + OH (X = OH, hydroxo)", "ωB97M-V": 2.81, "PBE0-D3(BJ)": 2.66, "r²SCAN-D4": 2.86, "B2GP-PLYP-D3(BJ)": 2.89, "CCSD(T)": 2.91}], "agreement": {"margin": 0.05, "all methods": {"on_each_member's_sign": {"agree": 4, "disagree": 0}, "on_each_pair's_order": {"agree": 4, "disagree": 0, "too_close_to_tell": 2}}, "PBE0-D3(BJ) against ωB97M-V": {"on_each_member's_sign": {"agree": 4, "disagree": 0}, "on_each_pair's_order": {"agree": 5, "disagree": 0, "too_close_to_tell": 1}, "mean_difference": -0.0675, "mean_absolute_difference_as_percent_of_the_mean_size": 4.7, "mean_absolute_difference_in_changes_between_members_as_percent_of_their_mean_size": 14.7}, "r²SCAN-D4 against ωB97M-V": {"on_each_member's_sign": {"agree": 4, "disagree": 0}, "on_each_pair's_order": {"agree": 5, "disagree": 0, "too_close_to_tell": 1}, "mean_difference": 0.1, "mean_absolute_difference_as_percent_of_the_mean_size": 5.1, "mean_absolute_difference_in_changes_between_members_as_percent_of_their_mean_size": 16.8}, "B2GP-PLYP-D3(BJ) against ωB97M-V": {"on_each_member's_sign": {"agree": 4, "disagree": 0}, "on_each_pair's_order": {"agree": 6, "disagree": 0}, "mean_difference": 0.06, "mean_absolute_difference_as_percent_of_the_mean_size": 2.6, "mean_absolute_difference_in_changes_between_members_as_percent_of_their_mean_size": 7.2}, "CCSD(T) against ωB97M-V": {"on_each_member's_sign": {"agree": 4, "disagree": 0}, "on_each_pair's_order": {"agree": 5, "disagree": 0, "too_close_to_tell": 1}, "mean_difference": 0.035, "mean_absolute_difference_as_percent_of_the_mean_size": 2.0, "mean_absolute_difference_in_changes_between_members_as_percent_of_their_mean_size": 6.9}}}]}